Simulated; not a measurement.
{"formula": "K2RuCl2F4", "space_group": "C2/m", "property": "altermagnetism and spin splitting", "method": {"name": "r²SCAN", "program": "dft", "known_error": "Its classing of a given order agreed with a second analysis for all 137 antiferromagnets in our tests, so it is as sure as the calculated order and structure."}, "notes": ["These values belong to the calculated collinear order, which may well not be the real one, and another order would have others.", "In the calculated order, spins are opposed in half of the Ru–Ru pairs at 6.44 Å and in all at 6.69 Å. The real crystal's pattern can be another.", "The remaining notes are on the crystal's structure and ground state.", "The crystal's structure is within 0.1 Å of space group I4/m.", "r²SCAN can choose the wrong magnetic order, or give one to a crystal that really has none."], "caution": "The crystal's structure or ground state is in some doubt; see the notes after the results.", "values": {"is_altermagnet": false, "largest_spin_moment_within_a_sphere_μB": 1.18}, "structure": {"cell": {"a": 9.46, "b": 8.723, "c": 6.687, "beta": 134.7}, "sites": [["K", "4g", 0, 0.2495, 0], ["Ru", "2c", 0, 0, 0.5], ["Cl", "4h", 0, 0.2691, 0.5], ["F", "4i", 0.0556, 0, 0.2734], ["F", "4i", 0.2818, 0, 0.8251]], "relaxed_in": "r²SCAN", "starting_structure": "a calculated one from the Alexandria database"}, "ground_state": {"method": "r²SCAN", "program": "dft", "energy_above_hull_meV_per_atom": 0, "magnetic_order": "antiferromagnetic", "kind_of_order_is_decided_in_this_method": false}, "notes_on_the_results": {"notes": ["It isn't an altermagnet, since a translation takes one spin's atoms to the other's, which makes the two spins' bands the same at every k-point. None of the orders that were searched is one.", "The remaining notes are on the crystal's structure and ground state.", "The crystal's relaxation began in space group I4/mmm with 9 atoms in the primitive cell, and didn't keep that symmetry.", "The magnetic order is undecided, since the lowest states are too close to rank with confidence.", "The gap depends on the order: in r²SCAN and on the same k-points, another state, with a net moment of 2.0 μB per formula unit, has a gap that is 0.06 eV narrower.", "Without a U, the gap in r²SCAN of a compound with moments on an open d shell can be several times too narrow.", "The ground state leaves out spin–orbit coupling, which is strong on Ru, and can change or remove the moments, and with them the order and any gap."]}}